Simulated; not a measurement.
{"formula": "Cu3Sn", "space_group": "Pm-3m", "property": "surface energy and work function", "of": {"face": "(1 1 0)", "termination": "half a plane of Cu, with CuSn at 1.35 Å beneath it as cut"}, "method": {"name": "r²SCAN on a slab", "program": "dft", "known_error": "In our r²SCAN tests, work functions were 0.2 eV too low on average and up to 0.7 (37 faces of 16 crystals), and five elements' mean surface energies within 21% of measurement; compounds' are untested."}, "notes": ["The surface stress is rough: in our test on one face of a metal, it went from 0.8 to 1.9 N/m with the mesh and the thickness.", "The cut leaves half of one plane on each side, and a face that ends in a whole plane can have very different values.", "The cut breaks 28.9 Cu–Cu (2.71 Å) and 28.9 Cu–Sn (2.71 Å) bonds per nm², for the two new faces together.", "The slab is bare and stoichiometric. A learned potential (PET-OMat) chose its cut and starting positions, from which r²SCAN relaxed it. A reconstruction may have been missed, and no other thickness was tried.", "The values leave out spin–orbit coupling.", "The remaining notes are on the crystal's structure and ground state.", "r²SCAN puts grey tin, the reference for Sn, about 0.1 eV per atom too far below white tin, the metal (against the real difference in Mehl et al., arXiv:2010.07168). So a metal's formation energy can be about 0.1 eV too high for each Sn atom, as our fit to measured intermetallics also finds, with a wide scatter. That changes its energy above the hull only where elemental Sn is a competing phase."], "caution": "The crystal's structure or ground state is in some doubt; see the notes after the results.", "values": {"surface_energy_J_per_m2": 0.94, "work_function_eV": 4.4, "tensile_surface_stress_averaged_over_directions_N_per_m": 1.6, "outer_atoms_move_out_from_slab_middle_A": {"Cu": -0.51}}, "structure": {"cell": {"a": 3.829}, "sites": [["Cu", "3c", 0, 0.5, 0.5], ["Sn", "1a", 0, 0, 0]], "relaxed_in": "r²SCAN", "starting_structure": "a calculated one from the Alexandria database", "slab": {"atoms": 48, "thickness_A": 16.2, "surface_cell": {"a": 5.41, "b": 7.66, "gamma": 90.0}}}, "ground_state": {"method": "r²SCAN", "program": "dft", "energy_above_hull_meV_per_atom": 74, "magnetic_order": "none"}, "notes_on_the_results": {"notes": ["Another cut of this face gives 1.01 J/m².", "The remaining notes are on the crystal's structure and ground state.", "Another structure of this formula, one from the Materials Project in space group P6_3/mmc, lies 47 meV per atom below the crystal."]}, "run_times": {"this_property": ["The learned potential PET-OMat, first guess at the structure, which DFT may not use (4 atoms): 9 s on 4 vCPUs (AMD EPYC).", "The learned potential PET-OMat, screening and relaxations of candidate slabs, 3 runs (at most 112 atoms): from 47 s (1 face) to 4.3 min (8 faces) on 16 vCPUs (AMD EPYC), summing to 6.2 min.", "r²SCAN relaxation in a fixed cell, 5 runs (cell with vacuum, 4 steps): from 11 s (16 atoms, 100 k-points) to 51 s (48 atoms, 35 k-points) on 16 vCPUs, summing to 2.8 min.", "r²SCAN single point, 4 runs (cell with vacuum): from 33 s (28 atoms, 100 k-points) to 2.1 min (32 atoms, 120 k-points) on 16 vCPUs, summing to 5.3 min.", "r²SCAN single point, 5 runs: from 7 s (4 atoms, 3,000 k-points) to 1.7 min (16 atoms, 225 k-points, cell with vacuum) on 4 vCPUs, summing to 3.9 min.", "Together these used 4.1 vCPU-hours.", "These runs were for 5 cuts of its faces together."]}}